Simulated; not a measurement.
{"formula": "Bi3Sb", "space_group": "R3m", "property": "plasma frequency and Fermi velocity", "method": {"name": "r²SCAN+rVV10", "program": "The DFT code and BoltzTraP2 26.3.1", "known_error": "In our tests on 28 metals, its plasma frequencies missed the measured ones by 13% in the median and were mostly too high, most of all in the magnets Fe and FeSn, at 1.7 and 2.6 times the measured."}, "notes": ["BoltzTraP2 interpolated the bands from 11473 irreducible k-points. The sums over the Fermi surface are at 300 K, without spin–orbit coupling. The plasma frequency is Drude's, unscreened. All electrons are taken to have one mean free path λ, which isn't calculated. Correlations that make electrons heavier are left out."], "caution": "Some of these results are doubtful; see the notes after them.", "structure": {"cell": {"a": 4.476, "c": 23.738}, "sites": [["Bi", "3a", 0, 0, 0], ["Bi", "3a", 0, 0, 0.2307], ["Bi", "3a", 0, 0, 0.4951], ["Sb", "3a", 0, 0, 0.7316]], "relaxed_in": "r²SCAN+rVV10", "starting_structure": "a calculated one from the Materials Project"}, "values": {"plasma_frequency_eV": 1.31, "rms_fermi_velocity_1e5_m_per_s": 6.01, "resistivity_times_mean_free_path_1e-16_ohm_m2": 183, "lowest_plasma_frequency_eV": 1.28, "highest_plasma_frequency_eV": 1.37, "resistivity_times_mean_free_path_along_best_axis_1e-16_ohm_m2": 164, "resistivity_times_mean_free_path_along_worst_axis_1e-16_ohm_m2": 194}, "ground_state": {"method": "r²SCAN+rVV10", "program": "dft", "energy_above_hull_meV_per_atom": 9, "magnetic_order": "none"}, "notes_on_the_results": {"notes": ["The plasma frequency is 1.28 eV in the ab plane and 1.37 along c, with a root mean square of 1.31. On their own k-mesh, these sums have 0.062 states per eV and atom at the Fermi level.", "The resistivity times λ is 194 × 10⁻¹⁶ Ω m² in the ab plane and 164 along c, with a harmonic mean of 183.", "These figures aren't quite converged: between the two densest k-meshes that were used, the lowest, the middle and the highest plasma frequency differ by 0.09, 0.09 and 0.01 eV, and their root mean square by 5%.", "In this method it has few carriers, whose number rests on a slight overlap of the bands, so these figures are only rough.", "The remaining notes are on the crystal's structure and ground state.", "The ground state's bands, in r²SCAN+rVV10, touch or overlap only slightly, and that functional can close a real gap."]}, "run_times": {"this_property": ["r²SCAN+rVV10 single point with band energies, 2 runs (4 atoms, 196 k-points): 14 s (bands at 66 k-points) and 21 s (bands at 169 k-points) on 4 vCPUs (AMD EPYC).", "r²SCAN+rVV10 single point with band energies, 13 runs (4 atoms, 196 k-points): from 10 s (bands at 438 k-points) to 34 s (bands at 2,868 k-points) on 16 vCPUs (AMD EPYC), summing to 4.4 min.", "BoltzTraP2, band interpolation and Boltzmann transport, 4 runs (4 atoms, 4 bands): from 6 s (66 irreducible k-points) to 15 s (1,248 irreducible k-points) on 4 vCPUs (AMD EPYC), summing to 37 s.", "BoltzTraP2, band interpolation and Boltzmann transport, 2 runs (4 atoms, 4 bands): 58 s (3,818 irreducible k-points) and 8.7 min (11,473 irreducible k-points) on 32 vCPUs (AMD EPYC).", "Together these used 6.4 vCPU-hours."]}}